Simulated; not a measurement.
{"formula": "Mn2Pd4AlSn", "space_group": "R-3m", "property": "magnetic ground state among collinear orders", "method": {"name": "r²SCAN", "program": "dft", "known_error": "On metals of V to Ni other than oxides and halides in our tests, it told rightly whether a magnet has a net moment or is an antiferromagnet in 82 of 96, made strong magnets' net moments 14% too large on average, and gave moments to 13 of 22 that have no magnetic order. Its competing phases and elements may have used any of our builds. Put on one zero, their energies agreed within 0.13 meV per atom in nine of ten, but about one magnetic run in fifty ended in another state."}, "notes": ["The moments are spins alone, and a site's is that within a sphere whose radius is about 0.4 of its atom's shortest bond.", "A label such as Pd1 counts that element's sites, in the structure's order.", "The values with spin–orbit coupling rest on a further run, with no atom moved and the spins started along c. All the others leave it out.", "The polarisation is averaged over about 0.1 eV.", "Moments that are too large can reverse the polarisation's sign, as they do in iron.", "In our tests r²SCAN made most magnetic metals' net moments too large, a few by over half. A weak moment can be several times too large, and even a large one may not be real."], "caution": "Some of these results are doubtful; see the notes after them.", "structure": {"cell": {"a": 4.424, "c": 21.864}, "sites": [["Mn", "6c", 0, 0, 0.2507], ["Pd", "6c", 0, 0, 0.1184], ["Pd", "6c", 0, 0, 0.3711], ["Al", "3a", 0, 0, 0], ["Sn", "3b", 0, 0, 0.5]], "relaxed_in": "r²SCAN", "starting_structure": "a calculated one, made by putting other elements into a structure from the Materials Project or the Crystallography Open Database and relaxing it with the learned potential PET-OMat"}, "values": {"magnetic_order": "ferromagnetic", "kind_of_order_is_decided_in_this_method": true, "net_moment_μB_per_formula_unit": 8.86, "magnetisation_T": 0.84, "site_moments_μB": {"Mn": 4.11, "Pd1": 0.1, "Pd2": 0.16, "Sn": -0.04}, "spin_polarisation_at_fermi_level_percent": 2, "with_spin_orbit": {"sizes_of_spin_moments_μB": {"Mn": 4.1}, "net_spin_moment_μB_per_formula_unit": 8.75}, "without_it_on_the_same_k_points": {"sizes_of_spin_moments_μB": {"Mn": 4.1}, "net_spin_moment_μB_per_formula_unit": 8.76}, "list_of_orders": [{"order": "parallel spins", "energy_meV_per_magnetic_atom": 0}, {"order": "spins opposed in 5/9 of the Mn–Mn pairs at 4.43 Å and 1/3 at 4.47 Å", "energy_meV_per_magnetic_atom": 18.9}, {"order": "spins opposed in 2/3 of the Mn–Mn pairs at 4.43 Å and 1/3 at 4.47 Å", "energy_meV_per_magnetic_atom": 26}, {"order": "spins opposed in 1/3 of the Mn–Mn pairs at 4.43 Å and none at 4.47 Å", "energy_meV_per_magnetic_atom": 27}]}, "ground_state": {"method": "r²SCAN", "program": "dft", "energy_above_hull_meV_per_atom": 9}, "notes_on_the_results": {"notes": ["By their coarse meshes of k-points, the list's energies can be several meV off.", "This is the lowest state found from nine collinear starts. The list's distances and energies, per Mn, are from rougher runs with fewer k-points, on the structure relaxed from parallel spins. With the two compared states relaxed and with the full k-points, the best other state lies 14.7 meV per Mn higher. The list leaves out further states, from +27 up."]}}